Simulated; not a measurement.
{"formula": "Zr3Ti2Ga3", "space_group": "P6_3/mcm", "property": "magnetic ground state among collinear orders", "method": {"name": "r²SCAN", "program": "dft", "known_error": "On metals with no moment on V to Ni or in an f shell in our tests, it told rightly whether a magnet has a net moment or is an antiferromagnet in 4 of 7, gave moments to 7 of 18 that have no magnetic order, and made weak magnets' moments several times too large. Its competing phases and elements may have used one too. Put on one zero, their energies agreed within 0.13 meV per atom in nine of ten, but about one magnetic run in fifty ended in another state."}, "notes": ["The moments are spins alone, and a site's is that within a sphere whose radius is about 0.4 of its atom's shortest bond.", "r²SCAN can give a metal moments that are too large, or that the real one lacks, and can choose the wrong order."], "caution": "Some of these results are doubtful; see the notes after them.", "structure": {"cell": {"a": 7.928, "c": 5.491}, "sites": [["Zr", "6g", 0.2443, 0, 0.25], ["Ti", "4d", "1/3", "2/3", 0], ["Ga", "6g", 0.5999, 0, 0.25]], "relaxed_in": "r²SCAN", "starting_structure": "a measured one from the Crystallography Open Database"}, "values": {"magnetic_order": "ferromagnetic", "kind_of_order_is_decided_in_this_method": false, "net_moment_μB_per_formula_unit": 1.79, "magnetisation_T": 0.14, "site_moments_μB": {"Zr": 0.05, "Ti": 0.59}, "spin_polarisation_at_fermi_level_percent": -46, "list_of_orders": [{"order": "parallel spins", "energy_meV_per_magnetic_atom": 0}, {"order": "spins opposed in none of the Ti–Ti pairs at 2.75 Å and 1/3 at 4.58 Å", "energy_meV_per_magnetic_atom": 1.5}, {"order": "spins opposed in none of the Ti–Ti pairs at 2.75 Å and 2/3 at 4.58 Å", "energy_meV_per_magnetic_atom": 4.1}, {"order": "spins opposed in none of the Ti–Ti pairs at 2.75 Å and all at 4.58 Å", "energy_meV_per_magnetic_atom": 5.3}]}, "ground_state": {"method": "r²SCAN", "program": "dft", "energy_above_hull_meV_per_atom": 0}, "notes_on_the_results": {"notes": ["By their coarse meshes of k-points, the list's energies can be several meV off.", "The polarisation is averaged over about 0.1 eV, and is negative since it favours the minority spin.", "The magnetic order is undecided, since the lowest states are too close to rank with confidence. One of them has opposed spins and no net moment, and the values are for another.", "This is the lowest state found from 14 collinear starts. The list's distances and energies, per Ti, are from rougher runs with fewer k-points, on the structure relaxed from parallel spins. With the two compared states relaxed and with the full k-points, the best other state lies 0.9 meV per Ti higher. The list leaves out further states, from +30 up."]}}